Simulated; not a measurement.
{"formula": "Ti3PtC2", "space_group": "P6_3/mmc", "property": "Bader charges", "method": {"name": "r²SCAN, with Bader's analysis of the density", "program": "our DFT code", "known_error": "In our tests on over 100 crystals, our DFT code's and VASP's mean charges of an element differed by 0.01 e in the median, and by about 0.3 e at most, in perchlorates, where our DFT code's match a calculation with all the electrons."}, "notes": ["Sites are numbered by element in the order of the structure's list, and are given only where an element's atoms differ by 0.05 e or more.", "A Bader charge is not an oxidation state: in a salt it's usually smaller, and in an alloy it also counts how the atoms share the space.", "Our own script averages the atoms' charges, and gives any maximum of the density on a bond between two like atoms of a non-metal or metalloid to those atoms.", "Electrons between the atoms, as in an electride, count as an atom's unless the density has a maximum there.", "The values leave out spin–orbit coupling."], "structure": {"cell": {"a": 3.041, "c": 18.176}, "sites": [["Ti", "2a", 0, 0, 0], ["Ti", "4f", "1/3", "2/3", 0.1332], ["Pt", "2b", 0, 0, 0.25], ["C", "4f", "1/3", "2/3", 0.5713]], "relaxed_in": "r²SCAN", "starting_structure": "a calculated one, made by putting other elements into a structure from the Materials Project or the Crystallography Open Database and relaxing it with the learned potential PET-OMat"}, "values": {"mean_charges_e": {"Ti": 1.68, "Pt": -1.21, "C": -1.91}, "charges_of_unlike_sites_e": {"Ti1": 1.74, "Ti2": 1.64}, "mean_basin_volumes_Å3": {"Ti": 8.5, "Pt": 22.4, "C": 12.5}}, "ground_state": {"method": "r²SCAN", "program": "our DFT code", "energy_above_hull_meV_per_atom": 36, "magnetic_order": "none"}, "run_times": {"this_property": ["Our DFT code, r²SCAN single point with Bader charges (12 atoms, 768 k-points): 23 s on 4 vCPUs (AMD EPYC)."]}}